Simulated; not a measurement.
{"formula": "Pd2PtCu5", "space_group": "I4/mmm", "property": "plasma frequency and Fermi velocity", "method": {"name": "r²SCAN", "program": "The DFT code and BoltzTraP2 26.3.1", "known_error": "In our tests on 28 metals, its plasma frequencies missed the measured ones by 13% in the median and were mostly too high, most of all in the magnets Fe and FeSn, at 1.7 and 2.6 times the measured."}, "notes": ["BoltzTraP2 interpolated the bands from 1269 irreducible k-points. The sums over the Fermi surface are at 300 K, without spin–orbit coupling. The plasma frequency is Drude's, unscreened. All electrons are taken to have one mean free path λ, which isn't calculated. Correlations that make electrons heavier are left out."], "values": {"plasma_frequency_eV": 5.81, "rms_fermi_velocity_1e5_m_per_s": 8.57, "resistivity_times_mean_free_path_1e-16_ohm_m2": 12.9, "lowest_plasma_frequency_eV": 5.69, "highest_plasma_frequency_eV": 6.04, "resistivity_times_mean_free_path_along_best_axis_1e-16_ohm_m2": 12.1, "resistivity_times_mean_free_path_along_worst_axis_1e-16_ohm_m2": 13.3}, "structure": {"cell": {"a": 5.913, "c": 5.897}, "sites": [["Pd", "4c", 0, 0.5, 0], ["Pt", "2a", 0, 0, 0], ["Cu", "2b", 0, 0, 0.5], ["Cu", "8f", 0.25, 0.25, 0.25]], "relaxed_in": "r²SCAN", "starting_structure": "a calculated one from the Alexandria database"}, "ground_state": {"method": "r²SCAN", "program": "dft", "energy_above_hull_meV_per_atom": 16, "magnetic_order": "none"}, "notes_on_the_results": {"notes": ["The plasma frequency is 5.69 eV in the ab plane and 6.04 along c, with a root mean square of 5.81. On their own k-mesh, these sums have 0.23 states per eV and atom at the Fermi level.", "The resistivity times λ is 13.3 × 10⁻¹⁶ Ω m² in the ab plane and 12.1 along c, with a harmonic mean of 12.9.", "The remaining notes are on the crystal's structure and ground state.", "Another structure of this formula, one from Alexandria in space group I4/mmm too but with its atoms arranged differently, lies 6 meV per atom below the crystal."]}, "run_times": {"this_property": ["r²SCAN single point with band energies, 2 runs (8 atoms, 8×8×8 k-mesh): 23 s (bands at 75 k-points) and 35 s (bands at 196 k-points) on 4 vCPUs (Intel Xeon).", "r²SCAN single point with band energies, 6 runs (8 atoms, 8×8×8 k-mesh): from 10 s (bands at 453 k-points) to 17 s (bands at 635 k-points) on 16 vCPUs, summing to 68 s.", "BoltzTraP2, band interpolation and Boltzmann transport, 4 runs (8 atoms, 10 bands): from 18 s (196 irreducible k-points) to 28 s (453 irreducible k-points) on 4 vCPUs (AMD EPYC), summing to 90 s.", "Together these used 28 vCPU-minutes."]}}